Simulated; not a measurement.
{"material": "In(101) on CaF₂(111) (fluorite structure)", "family": "metal films on oxides and halides", "design": {"metal": "In(101)", "substrate": "CaF2(111)"}, "interface": "In(101) on CaF₂(111) (fluorite structure)", "metal_structure": "body-centred tetragonal", "model": "A clean film on a clean face, at 0 K. It is strained to a common cell with at least six of its atoms to a layer, and never to a smaller one or a multiple of that, even where the two lattices match, so it usually meets the face at many different sites. The work of adhesion is the work to part them, or twice the metal's surface energy if that is less. The contact angle follows from it by the Young–Dupré equation.", "method": "r²SCAN+rVV10 with PAW at 450 eV, in the DFT code. The learned potential PET-MAD searched for the face's reconstruction and the film's placing, and DFT relaxed the lowest that it found, with the ceramic's lower half held and the film's outer layers rigid. There is no dipole correction. Each material's crystal and surface energy, and an insulator's band edges, were calculated once beforehand, and aren't among this design's timed runs.", "check_against_measurements": {"summary": "The work of adhesion was compared with published wetting, mostly read at second hand (Harding 1970, Ogino 1973, Li 1992, Gladkikh 2015, and others). Nearly all is of liquid drops, whose works were divided by 0.78, the median ratio of the liquids' measured tensions to the calculated surface energies. On 46 pairs, changes were 0.73 J/m² off, against 0.84 for predicting none, but changes of substrate alone were no better than predicting none, and Fe, Co and Ni on silica came out about 1 J/m² too low. So the least change is supported only for a change of metal. A single contact angle, fitted to all pairs, does better, at 0.60. Pairs that reacted in the laboratory were left out, though some are allowed here, such as Ti on MgO. The angle was not scored, and the height and the barrier are unchecked. Three pairs that were found later, on Y₂O₃ and BaTiO₃, were missed by 0.4 to 0.6 J/m², and leave those figures nearly as they are. Only 16 of the listed crystals were compared, so the rest are unchecked, as are films of Sb, Bi and compounds.", "properties": {"work of adhesion": {"bar": "missed, with an error in a change of 0.73 J/m² where at most 0.45 was allowed, and 73% of signs right where 80% were needed", "least_change_taken_as_resolved": "0.8 J/m²"}}, "failed": {"a work of adhesion's change between two substrates": "an error in a change of 0.68 J/m², against a bar of 0.45 and 0.60 for predicting no change"}}, "work_of_adhesion_J_per_m2": 0.29, "work_to_part_J_per_m2": 0.29, "work_to_part_before_sides_relax_J_per_m2": 0.31, "work_to_part_by_PET_MAD_J_per_m2": 0.19, "contact_angle_degrees": 117, "metal_surface_energy_J_per_m2": 0.52, "ceramic_surface_energy_mean_of_both_faces_J_per_m2": 0.6, "first_layer_above_highest_ceramic_atom_angstrom": 2.88, "first_layer_to_nearest_ceramic_atom": {"In–F": {"least_angstrom": 2.73, "mean_angstrom": 3.15}, "In–Ca": {"least_angstrom": 3.9, "mean_angstrom": 4.05}}, "area_angstrom2": 88.9, "film_principal_strains": [0.0462, -0.0059], "angle_as_laid_between_film_shortest_in_plane_bond_and_face_shortest_repeat_degrees": 19.1, "k_mesh": [3, 3, 1], "electron_barrier_with_HSE06_edges_eV": 3.37, "ceramic_HSE06_gap_on_its_mesh_eV": 9.53, "barrier_range_over_the_middle_atoms_eV": 0.08, "barrier_definition": "The bulk's HSE06 conduction edge, lined up on the electrostatic potential at the slab's middle atoms, less the slab's r²SCAN+rVV10 Fermi level. The range is the span of those atoms' line-ups. That span is between single sites of a thin, relaxed slab, and isn't the mean's error. In 101 test designs the innermost atoms alone moved the mean by at most about 0.25 eV.", "bulk_HSE06_and_r2SCAN_edges_seconds_on_16_CPUs": 4, "structure_relaxed_by_PET_MAD": {"cell_angstrom": [[-9.574, 3.317, 0.0], [-7.66, -6.633, 0.0], [0.0, 0.0, 29.825]], "elements": ["F", "F", "F", "F", "F", "F", "F", "Ca", "Ca", "Ca", "Ca", "Ca", "Ca", "Ca", "F", "F", "F", "F", "F", "F", "F", "F", "F", "F", "F", "F", "F", "F", "Ca", "Ca", "Ca", "Ca", "Ca", "Ca", "Ca", "F", "F", "F", "F", "F", "F", "F", "F", "F", "F", "F", "F", "F", "F", "Ca", "Ca", "Ca", "Ca", "Ca", "Ca", "Ca", "F", "F", "F", "F", "F", "F", "F", "In", "In", "In", "In", "In", "In", "In", "In", "In", "In", "In", "In", "In", "In", "In", "In", "In", "In", "In", "In", "In", "In", "In", "In", "In", "In", "In", "In", "In", "In", "In", "In", "In", "In", "In", "In"], "positions_angstrom": [[-9.57, -1.105, 5.5], [-7.655, 2.212, 5.5], [-5.74, -1.105, 5.5], [-11.485, -4.422, 5.5], [-1.91, -1.105, 5.5], [-7.655, -4.422, 5.5], [-13.4, -1.105, 5.5], [-11.488, -2.213, 6.313], [-9.573, 1.104, 6.313], [-7.658, -2.213, 6.313], [-5.743, 1.104, 6.313], [-3.828, -2.213, 6.313], [-9.573, -5.53, 6.313], [-15.318, -2.213, 6.313], [-13.402, -3.317, 7.116], [-11.487, -0.0, 7.116], [-9.572, -3.317, 7.116], [-7.657, -0.0, 7.116], [-5.742, -3.317, 7.116], [-3.827, -0.0, 7.116], [-17.232, -3.317, 7.116], [-11.489, -2.211, 8.659], [-9.574, 1.105, 8.659], [-7.659, -2.211, 8.659], [-5.744, 1.105, 8.659], [-3.829, -2.211, 8.659], [-9.574, -5.528, 8.659], [-15.319, -2.211, 8.659], [-13.404, -3.317, 9.454], [-11.489, 0.0, 9.454], [-9.574, -3.317, 9.454], [-7.66, 0.0, 9.454], [-5.745, -3.317, 9.454], [-3.83, 0.0, 9.454], [0.0, 0.0, 9.454], [-9.578, -1.104, 10.319], [-7.663, 2.211, 10.309], [-5.741, -1.104, 10.302], [-11.485, -4.416, 10.317], [-1.917, -1.103, 10.308], [-7.656, -4.418, 10.309], [-13.406, -1.112, 10.316], [-13.414, -3.335, 11.886], [-11.506, 0.01, 11.88], [-9.558, -3.315, 11.892], [-7.653, -0.003, 11.877], [-5.737, -3.31, 11.879], [-3.831, 0.009, 11.882], [-9.579, 3.328, 11.866], [-9.591, -1.091, 12.627], [-7.678, 2.216, 12.615], [-5.742, -1.103, 12.592], [-11.478, -4.406, 12.622], [-1.908, -1.106, 12.611], [-7.656, -4.421, 12.615], [-13.403, -1.124, 12.624], [-11.497, -2.212, 13.478], [-9.571, 1.118, 13.486], [-7.631, -2.198, 13.545], [-5.747, 1.091, 13.552], [-3.837, -2.19, 13.554], [-9.566, -5.546, 13.542], [-15.337, -2.201, 13.518], [-21.241, -5.206, 16.126], [-19.008, -2.905, 16.2], [-15.898, -1.63, 16.241], [-18.679, -6.867, 16.549], [-16.351, -4.855, 16.36], [-13.04, -2.729, 16.456], [-24.473, -5.246, 16.114], [-22.897, -2.472, 16.088], [-19.536, 0.087, 16.581], [-21.0, -3.744, 18.991], [-18.269, -1.593, 19.048], [-23.43, -6.101, 19.009], [-17.937, -4.896, 19.053], [-15.199, -2.926, 19.029], [-20.441, -7.19, 19.066], [-24.201, -2.832, 19.003], [-21.541, -0.596, 19.107], [-26.646, -4.877, 19.111], [-22.824, -4.199, 21.626], [-20.27, -1.988, 21.626], [-25.377, -6.41, 21.626], [-19.632, -5.305, 21.626], [-17.079, -3.094, 21.626], [-22.185, -7.516, 21.626], [-26.015, -3.094, 21.626], [-23.462, -0.882, 21.626], [-28.568, -5.305, 21.626], [-21.361, -5.638, 24.325], [-18.808, -3.426, 24.325], [-16.254, -1.215, 24.325], [-18.169, -6.743, 24.325], [-15.616, -4.532, 24.325], [-13.063, -2.321, 24.325], [-24.552, -4.532, 24.325], [-21.999, -2.321, 24.325], [-19.446, -0.11, 24.325]]}, "structure_relaxed_by_DFT": {"cell_angstrom": [[-9.574, 3.317, 0.0], [-7.66, -6.633, 0.0], [0.0, 0.0, 29.825]], "elements": ["F", "F", "F", "F", "F", "F", "F", "Ca", "Ca", "Ca", "Ca", "Ca", "Ca", "Ca", "F", "F", "F", "F", "F", "F", "F", "F", "F", "F", "F", "F", "F", "F", "Ca", "Ca", "Ca", "Ca", "Ca", "Ca", "Ca", "F", "F", "F", "F", "F", "F", "F", "F", "F", "F", "F", "F", "F", "F", "Ca", "Ca", "Ca", "Ca", "Ca", "Ca", "Ca", "F", "F", "F", "F", "F", "F", "F", "In", "In", "In", "In", "In", "In", "In", "In", "In", "In", "In", "In", "In", "In", "In", "In", "In", "In", "In", "In", "In", "In", "In", "In", "In", "In", "In", "In", "In", "In", "In", "In", "In", "In", "In", "In"], "positions_angstrom": [[-9.57, -1.105, 5.5], [-7.655, 2.212, 5.5], [-5.74, -1.105, 5.5], [-11.485, -4.422, 5.5], [-1.91, -1.105, 5.5], [-7.655, -4.422, 5.5], [-13.4, -1.105, 5.5], [-11.488, -2.213, 6.313], [-9.573, 1.104, 6.313], [-7.658, -2.213, 6.313], [-5.743, 1.104, 6.313], [-3.828, -2.213, 6.313], [-9.573, -5.53, 6.313], [-15.318, -2.213, 6.313], [-13.402, -3.317, 7.116], [-11.487, -0.0, 7.116], [-9.572, -3.317, 7.116], [-7.657, -0.0, 7.116], [-5.742, -3.317, 7.116], [-3.827, -0.0, 7.116], [-17.232, -3.317, 7.116], [-11.489, -2.211, 8.659], [-9.574, 1.105, 8.659], [-7.659, -2.211, 8.659], [-5.744, 1.105, 8.659], [-3.829, -2.211, 8.659], [-9.574, -5.528, 8.659], [-15.319, -2.211, 8.659], [-13.404, -3.317, 9.454], [-11.489, 0.0, 9.454], [-9.574, -3.317, 9.454], [-7.66, 0.0, 9.454], [-5.745, -3.317, 9.454], [-3.83, 0.0, 9.454], [0.0, 0.0, 9.454], [-9.575, -1.102, 10.253], [-7.66, 2.21, 10.244], [-5.743, -1.106, 10.24], [-11.486, -4.421, 10.251], [-1.916, -1.104, 10.244], [-7.657, -4.418, 10.244], [-13.406, -1.111, 10.251], [-13.407, -3.333, 11.796], [-11.503, 0.008, 11.789], [-9.562, -3.313, 11.794], [-7.644, 0.002, 11.792], [-5.741, -3.308, 11.792], [-3.835, -0.0, 11.793], [-9.574, 3.324, 11.781], [-9.579, -1.098, 12.591], [-7.666, 2.216, 12.582], [-5.742, -1.107, 12.568], [-11.478, -4.413, 12.589], [-1.908, -1.106, 12.579], [-7.661, -4.419, 12.582], [-13.402, -1.112, 12.59], [-11.487, -2.21, 13.331], [-9.572, 1.113, 13.33], [-7.653, -2.197, 13.379], [-5.736, 1.098, 13.401], [-3.836, -2.21, 13.391], [-9.566, -5.536, 13.356], [-15.327, -2.206, 13.349], [-21.257, -5.286, 16.175], [-18.999, -3.007, 16.266], [-15.983, -1.609, 16.246], [-18.602, -6.894, 16.413], [-16.293, -4.868, 16.332], [-13.084, -2.624, 16.4], [-24.504, -5.169, 16.177], [-22.806, -2.415, 16.117], [-19.569, 0.012, 16.437], [-21.016, -3.739, 18.948], [-18.302, -1.566, 18.997], [-23.39, -6.112, 18.963], [-17.916, -4.898, 18.991], [-15.184, -2.883, 18.984], [-20.352, -7.16, 18.996], [-24.216, -2.837, 18.954], [-21.578, -0.59, 19.012], [-26.647, -4.922, 19.008], [-22.838, -4.209, 21.547], [-20.285, -1.998, 21.547], [-25.391, -6.42, 21.547], [-19.647, -5.315, 21.547], [-17.094, -3.104, 21.547], [-22.2, -7.526, 21.547], [-26.03, -3.104, 21.547], [-23.476, -0.892, 21.547], [-28.583, -5.315, 21.547], [-21.376, -5.647, 24.246], [-18.822, -3.436, 24.246], [-16.269, -1.225, 24.246], [-18.184, -6.753, 24.246], [-15.631, -4.542, 24.246], [-13.078, -2.331, 24.246], [-24.567, -4.542, 24.246], [-22.014, -2.331, 24.246], [-19.461, -0.12, 24.246]]}, "run_times": ["search of a film's placings with PET-MAD (99 atoms): 51 s on 16 vCPUs (Intel Xeon).", "r²SCAN+rVV10 relaxation of a slab, 5 runs (36 to 99 atoms): 27 to 246 s each on 16 vCPUs (AMD EPYC, Intel Xeon).", "r²SCAN+rVV10 levels of a slab (99 atoms): 55 s on 16 vCPUs (AMD EPYC)."]}